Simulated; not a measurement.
{"formula": "YSc2Ag", "space_group": "Immm", "property": "plasma frequency and Fermi velocity", "method": {"name": "r²SCAN", "program": "The DFT code and BoltzTraP2 26.3.1", "known_error": "In our tests on 28 metals, its plasma frequencies missed the measured ones by 13% in the median and were mostly too high, most of all in the magnets Fe and FeSn, at 1.7 and 2.6 times the measured."}, "notes": ["BoltzTraP2 interpolated the bands from 903 irreducible k-points. The sums over the Fermi surface are at 300 K, without spin–orbit coupling. The plasma frequency is Drude's, unscreened. All electrons are taken to have one mean free path λ, which isn't calculated. Correlations that make electrons heavier are left out."], "values": {"plasma_frequency_eV": 3.01, "rms_fermi_velocity_1e5_m_per_s": 2.55, "resistivity_times_mean_free_path_1e-16_ohm_m2": 15.7, "lowest_plasma_frequency_eV": 2.6, "highest_plasma_frequency_eV": 3.47, "resistivity_times_mean_free_path_along_best_axis_1e-16_ohm_m2": 14.0, "resistivity_times_mean_free_path_along_worst_axis_1e-16_ohm_m2": 19.9}, "structure": {"cell": {"a": 3.519, "b": 5.131, "c": 10.876}, "sites": [["Y", "2a", 0, 0, 0], ["Sc", "4j", 0.5, 0, 0.2851], ["Ag", "2c", 0.5, 0.5, 0]], "relaxed_in": "r²SCAN", "starting_structure": "a calculated one from the Alexandria database"}, "ground_state": {"method": "r²SCAN", "program": "dft", "energy_above_hull_meV_per_atom": 62, "magnetic_order": "none"}, "notes_on_the_results": {"notes": ["The plasma frequency is 3.47 eV along a, 2.90 along b and 2.60 along c, with a root mean square of 3.01. On their own k-mesh, these sums have 1.31 states per eV and atom at the Fermi level.", "The resistivity times λ is 14.0 × 10⁻¹⁶ Ω m² along a, 14.3 along b and 19.9 along c, with a harmonic mean of 15.7."]}, "run_times": {"this_property": ["r²SCAN single point with band energies, 4 runs (4 atoms, 480 k-points): from 8 s (bands at 162 k-points) to 14 s (bands at 320 k-points) on 4 vCPUs (AMD EPYC), summing to 41 s.", "r²SCAN single point with band energies (4 atoms, 480 k-points, bands at 903 k-points): 7 s on 16 vCPUs (AMD EPYC).", "BoltzTraP2, band interpolation and Boltzmann transport, 3 runs (4 atoms, 4 bands): from 4 s (162 irreducible k-points) to 6 s (903 irreducible k-points) on 4 vCPUs (AMD EPYC), summing to 15 s.", "Together these used 5.6 vCPU-minutes."]}}